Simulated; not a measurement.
{"formula": "Sb2O5", "space_group": "C2/c", "property": "relaxed structure and formation energy", "method": {"name": "r²SCAN", "program": "our DFT code", "known_error": "On oxides and halides in our tests, it missed measured formation enthalpies by 0.07 eV per atom and volumes by 1% on average. Its competing phases and elements may have used any of our builds. Put on one zero, their energies agreed within 0.13 meV per atom in nine of ten, but about one magnetic run in fifty ended in another state."}, "notes": ["A learned potential took the relaxation's first steps, and DFT finished it. No distortion of lower symmetry was looked for, except any that an order of spins or orbitals brings, so the crystal may be unstable against one.", "The values with spin–orbit coupling rest on a further run, with no atom moved. All the others leave it out. In our tests on six compounds, our DFT code and VASP differed by 0.01 eV per atom on average in the coupling's effect on the formation energy.", "The hull is built from a list of measured and predicted phases of these elements, in the same method. Most of those were relaxed by a learned potential and then loosely by DFT, which in a few left the potential's cell as it was.", "A label such as O1 counts that element's sites, in the structure's order.", "The formation energy is relative to rhombohedral Sb and O₂ molecules.", "The gap in r²SCAN is typically 20 to 30% too narrow, by our tests."], "values": {"formation_energy_eV_per_atom": -1.415, "energy_above_hull_meV_per_atom": 0, "cohesive_energy_eV_per_atom": 4.17, "band_gap_eV": 1.36, "gap_is_direct": false, "least_direct_gap_eV": 1.4, "density_g_per_cm3": 6.65, "volume_Å3_per_atom": 11.53, "magnetic_order": "none", "formation_energy_with_spin_orbit_eV_per_atom": -1.403, "band_gap_with_spin_orbit_eV": 1.36, "least_direct_gap_with_spin_orbit_eV": 1.41, "dimensions_of_bonding": 3, "is_polar": false, "nearest_neighbours_Å": {"Sb–O": 1.9}, "neighbours": {"Sb": "6 O at 1.90 to 2.11 Å [SbO₆ octahedron, uneven bonds, angles 77 to 96°]", "O1": "2 Sb at 1.92 Å (127° apart)", "O2": "2 Sb at 1.90 and 1.93 Å (138° apart)", "O3": "3 Sb (1 at 2.04, 1 at 2.09 and 1 at 2.11 Å)"}, "shortest_distances_of_other_pairs_Å": {"Sb–Sb": 3.25}, "lowest_mixture_of_other_formulas": [{"formula": "SbO2", "space_group": "C2/c", "share_of_atoms": 0.857, "formation_energy_eV_per_atom": -1.499, "structure_is_from": "the Materials Project"}, {"formula": "O2", "space_group": "C2/m", "share_of_atoms": 0.143, "formation_energy_eV_per_atom": -0.028, "structure_is_from": "the Materials Project"}], "energy_above_that_mixture_meV_per_atom": -127}, "measured": ["Measured at an unlisted temperature: a = 12.646 Å, b = 4.782 Å, c = 5.425 Å and β = 103.91° (Jansen, Acta Crystallographica B, 1979; COD 9011205). The relaxed volume is 1.4% larger. In the measured cell, the relaxed fractional coordinates put every atom within 0.02 Å of its measured place.", "The measured enthalpy of formation is −1.439 eV per atom, at room temperature, taken here to be of the form with space group C2/c (quoted by Friedrich et al., arXiv:1811.08952, 2018).", "A measured enthalpy of formation is usually for about 298 K, and from the elements in their standard states. It includes zero-point motion and the heat that the compound and its elements take up from 0 K, which a calculated formation energy leaves out.", "Measured on Sb2O5 (phase not stated): band gap 3.0 eV (anodic passive film on the metal).", "Measured: cohesive energy 4.2 eV per atom.", "Measured: density 6.7 g/cm³.", "Measured: formation enthalpy -971.9 kJ/mol, or -1.439 eV/atom (298 K, Barin thermochemical tables).", "Measured: formation enthalpy -234 kcal/mol (298 K).", "Measured: formation enthalpy -971.9 kJ/mol (298 K).", "Measured: volume 11.37 Å³/atom (diffraction)."], "structure": {"cell": {"a": 12.697, "b": 4.807, "c": 5.447, "beta": 103.74}, "sites": [["Sb", "8f", 0.1381, 0.241, 0.2805], ["O", "4e", 0, 0.4191, 0.25], ["O", "8f", 0.1029, 0.0848, 0.951], ["O", "8f", 0.2026, 0.4209, 0.6234]], "relaxed_in": "r²SCAN", "before_relaxation": {"source": "a measured one from the Crystallography Open Database", "space_group": "C2/c", "cell": {"a": 12.646, "b": 4.782, "c": 5.425, "beta": 103.91}, "sites": [["Sb", "8f", 0.1378, 0.2409, 0.2798], ["O", "4e", 0, 0.4194, 0.25], ["O", "8f", 0.1029, 0.0853, 0.949], ["O", "8f", 0.2029, 0.4201, 0.6248]]}}, "notes_on_the_results": {"notes": ["Through its 6 O, Sb shares an edge with 1 Sb, and corners with 7 Sb (Sb–O–Sb 126 to 138°).", "Learned potentials relaxed some other structures of this formula and put them higher, and DFT didn't calculate them. The nearest are in space groups P2_1/c and Cmcm, and are estimated to lie about 85 and 90 meV per atom higher.", "The relaxed crystal is itself among the listed phases, and the Materials Project or the COD lists a sample in its space group.", "No moments survive from a start with parallel spins.", "The band gap is indirect, from a point near k = (0.24, 0, −0.15) to Γ. At their nearest, the two edges' k-points lie 0.19 Å⁻¹ apart. The least direct gap lies at Γ. Here k is in the reciprocal axes of the conventional cell."]}, "run_times": {"relaxation_and_ground_state": ["Our DFT code, r²SCAN single point, 3 runs (14 atoms): from 8 s (48 k-points) to 16 s (240 k-points) on 4 vCPUs (AMD EPYC), summing to 35 s.", "Our DFT code, r²SCAN relaxation (14 atoms, 60 k-points, 7 steps): 8 s on 16 vCPUs (AMD EPYC).", "Our DFT code, r²SCAN single point with band energies (14 atoms, 60 k-points, bands at 135 k-points): 6 s on 16 vCPUs (AMD EPYC).", "Our DFT code, r²SCAN single point with band energies (14 atoms, 60 k-points, bands at 15 k-points): 8 s on 4 vCPUs (AMD EPYC).", "Our DFT code, r²SCAN+SOC single point with band energies (14 atoms, 48 k-points, bands at 13 k-points): 7 s on 16 vCPUs (AMD EPYC).", "Together these used 8.5 vCPU-minutes."]}}